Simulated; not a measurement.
{"formula": "RhPSe", "space_group": "Pbca", "property": "band gap", "method": {"name": "HSE06, without phonons or spin–orbit coupling, but for the values that name the coupling", "program": "dft", "known_error": "In our tests on 13 compounds of Ru, Rh or Os without moments, to which it gave under 2.3 eV, HSE06's gap was always wider than the measured one, by 0.35 eV on average."}, "notes": ["HSE06's band edges were sought on its k-mesh, at points where the ground state's bands lie at or near their edges, and where its own levels pointed to a narrower gap. So a place that symmetry doesn't fix is usually taken from those bands, and is only rough.", "Coordinates of k are in the reciprocal axes of the conventional cell."], "values": {"band_gap_eV": 1.53, "gap_type": "indirect", "valence_top_at": "near k = (0.01, 0.4, 0.15)", "conduction_bottom_at": "near k = (0.43, 0.36, 0)", "least_direct_gap_eV": 1.84, "least_direct_gap_at": "near k = (0.4, 0.4, 0)", "band_gap_with_spin_orbit_eV": 1.53}, "structure": {"cell": {"a": 5.832, "b": 5.898, "c": 11.746}, "sites": [["Rh", "8c", 0.0169, 0.1825, 0.1183], ["P", "8c", 0.1191, 0.6839, 0.5667], ["Se", "8c", 0.1152, 0.0812, 0.3255]], "relaxed_in": "r²SCAN", "starting_structure": "a guess, made by putting other elements into another crystal's structure, and relaxing or resizing it with learned potentials"}, "ground_state": {"method": "r²SCAN", "program": "dft", "energy_above_hull_meV_per_atom": 5, "band_gap_eV": 1.08, "magnetic_order": "none"}, "notes_on_the_results": {"notes": ["Spin–orbit coupling doesn't change the gap in r²SCAN on this structure, and so is taken not to change HSE06's.", "The remaining notes are on the crystal's structure and ground state.", "The crystal lies 5 meV per atom above another structure of this formula, one from Alexandria in space group Pca2_1."]}, "run_times": {"this_property": ["HSE06 single point with band energies (24 atoms, 75 k-points, bands at 9 k-points): 1.8 min on 32 vCPUs (Intel Xeon).", "r²SCAN+SOC single point with band energies (24 atoms, 24 k-points, with a search for the band edges over many further k-points): 60 s on 16 vCPUs (Intel Xeon).", "Together these used 73 vCPU-minutes.", "Of these, the runs added for a study of the band edges with spin–orbit coupling (methods run: r²SCAN+SOC) used 16 vCPU-minutes.", "A calculation may also rest on runs that weren't added for it."]}}